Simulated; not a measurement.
{"formula": "TaCrP", "space_group": "P4/nmm", "property": "electric field gradients and quadrupole couplings", "method": {"name": "r²SCAN", "program": "dft", "known_error": "In our tests on 74 crystals, none a known magnet or with a U, 83 quadrupole couplings lay typically 10% from the measured ones, but small ones can be far off, and in four salts with nearly degenerate d orbitals Fe's Mössbauer splittings were mostly 1.6 to 3 times too large."}, "notes": ["The gradients are for atoms at rest. Vzz is the tensor's principal value of largest size. A coupling is the size of eQVzz/h, for the isotope's tabulated quadrupole moment Q (Stone, IAEA, INDC(NDS)-0833, 2021).", "Spin–orbit coupling is left out, which can move the gradients at and beside Ta. In our tests it moved some heavy elements' by next to nothing, and Bi's in Bi₂Se₃ by over half.", "The gradients are those of the magnetic state, whose order, uneven filling of the orbitals or slight distortion can give a site a gradient or an asymmetry that the structure's symmetry forbids. Where it makes a site's atoms differ, the largest is given. An NQR line leaves out the hyperfine field of that order, which would split it.", "The remaining notes are on the crystal's structure and ground state.", "r²SCAN puts the magnetic metals Cr, Fe and Co too low in energy beside many of their compounds, so one that has been made can seem unstable, most of all where that element is among its competing phases.", "r²SCAN can give a metal moments that are too large, or that the real one lacks, and can choose the wrong order."], "caution": "Some of these results are doubtful; see the notes after them.", "structure": {"origin_choice": 2, "cell": {"a": 3.531, "c": 6.487}, "sites": [["Ta", "2c", 0.25, 0.25, 0.3521], ["Cr", "2a", 0.75, 0.25, 0], ["P", "2c", 0.25, 0.25, 0.7502]], "relaxed_in": "r²SCAN", "starting_structure": "a calculated one from the Alexandria database"}, "values": {"sites": {"Ta": {"Vzz_1e21_V_per_m2": -20.4, "asymmetry": 0.0, "isotope": "181Ta", "quadrupole_coupling_size_MHz": 1563, "highest_NQR_line_MHz": 335}, "Cr": {"Vzz_1e21_V_per_m2": 5.02, "asymmetry": 0.0, "Vzz_axis": "along c", "isotope": "53Cr", "quadrupole_coupling_size_MHz": 18.2, "highest_NQR_line_MHz": 9.11}, "P": {"Vzz_1e21_V_per_m2": 0.32, "asymmetry": 0.0}}}, "ground_state": {"method": "r²SCAN", "program": "dft", "energy_above_hull_meV_per_atom": 66, "magnetic_order": "antiferromagnetic"}, "notes_on_the_results": {"notes": ["By Löwdin's projections, Cr's d orbitals hold 5.31 electrons, and dxy + dx²−y² − (dxz + dyz)/2 − dz² is +0.14, with z along the axis of Vzz. These counts move charge from anions to cations, so they compare only between sites with like neighbours, and to about 0.03 electron. A positive imbalance makes Vzz more positive, but uneven p orbitals, which aren't counted, often outweigh it.", "At Ta and P, a coarser mesh of k-points may change the gradient by up to a quarter, or by 0.04 × 10²¹ V/m² where it is small.", "The remaining notes are on the crystal's structure and ground state.", "The crystal lies 66 meV per atom above another structure of this formula, one from the Materials Project in space group Pnma."]}, "run_times": {"this_property": ["r²SCAN single point with electric field gradients, 2 runs (6 atoms, spin-polarised): 37 s (2,250 k-points) and 72 s (5,054 k-points) on 16 vCPUs (Intel Xeon).", "r²SCAN single point (6 atoms, 1,152 k-points, spin-polarised): 1.8 min on 4 vCPUs (Intel Xeon).", "Together these used 36 vCPU-minutes."]}}